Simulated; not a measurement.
{"material": "Nb₂Se on AlSb(001)", "family": "metallic compounds on III–V and II–VI semiconductors", "design": {"semiconductor": "AlSb", "face": "(001)", "contact": "Nb2Se"}, "name": "Nb₂Se on AlSb(001)", "semiconductor": "AlSb", "semiconductor_face": "(001)", "contact": "Nb2Se", "contact_structure": "relaxed from COD 2106860", "contact_space_group": "C2/m", "spin": "none, so any magnetic order is left out", "terminating_element": null, "segregated_element": null, "method": "Periodic cells of alternating semiconductor and contact, each with two interfaces and its own orientation of the contact, which takes the strain. The learned potential PET-MAD chose each cell's endings and arrangement. Our DFT code then relaxed all but the semiconductor's middle in r²SCAN (PAW, 480 eV). A barrier joins r²SCAN's Fermi level to the bulk's HSE06 band edges through the electrostatic potential in that middle, with spin–orbit coupling in the valence edge. It and the interface energy are means of the cell's two interfaces. The interface energy is against the bulk semiconductor and the strained contact, whose strain energy is the learned potential's, at the chemical potentials given, which are in the middle of any range that is left free, and against the pure element for any added atoms. That with no reservoir has each cell at the potentials that favour it least, of those that the two crystals allow. A relaxation has settled once its forces are under 0.12 eV/Å and the next step promises under 0.03 eV, or once they are under 0.35 eV/Å and two steps have gained under 0.03 eV.", "check_against_measurements": {"summary": "This method failed its comparison with measurements on such contacts. Against 47 published barriers of cleanly laid contacts on III–V crystals, nearly all pure metals and two on an antimony-covered face, it was 0.30 eV off (root mean square), and 0.19 eV too low on average. The difference between two contacts on one crystal was 0.22 eV off, which is worse than the 0.17 eV of predicting none, though the difference between two semiconductors under one metal did beat that. These compounds, the ordered alloys and interface energies are unchecked. So these values are this method's, and aren't known to be a real contact's.", "properties": {}}, "notes": ["every interface is clean and at 0 K; the search lets the outer 3 to 4 Å of each crystal mix, which for a reactive metal can take up most or all of the contact, as that may be only 11 Å thick", "the search is short and can miss the lowest arrangement, and the barriers have no image lowering or band bending", "the k-mesh is shifted to leave out the zone's centre, so states at a band's very edge aren't sampled; a negative barrier means that the Fermi level lies in the band, and its size is rough", "VASP supplied the band edges' small steps from the k-mesh to the true extrema, and the spin–orbit shift"], "electron_barrier_eV": 0.95, "hole_barrier_eV": 0.62, "hse06_band_gap_eV": 1.57, "interface_energy_J_per_m2": 0.52, "interface_energy_with_no_reservoir_J_per_m2": 1.25, "values_are": "means over the cells", "cells_without_a_result": 0, "barrier_standard_error_eV": 0.1, "barrier_standard_error_is": "from the 0.14 eV by which such a contact's cells usually scatter", "chemical_potentials_against_the_elements_eV": {"Al": -0.27, "Sb": -0.27, "Nb": -0.47, "Se": -0.93}, "cells": [{"contact_face": "(100)", "contact_strains_percent": [4.6, -5.2], "area_angstrom2": 95.5, "formula": "Al45Nb36Sb40Se26", "electron_barrier_eV": 0.95, "hole_barrier_eV": 0.63, "interface_energy_J_per_m2": 0.63, "rough_electron_barriers_at_the_semiconductors_upper_and_lower_faces_from_the_field_in_its_middle_eV": [1.04, 0.85], "k_mesh": [4, 4, 1], "largest_force_eV_per_angstrom": 0.105, "relaxation_settled": true, "thickest_mixed_layer_angstrom": 0.0, "contact_atoms": 62, "contact_atoms_over_3.6_angstrom_from_the_semiconductors": 40, "structure_from_the_learned_potential": {"lattice_angstrom": [[4.37, 8.74, 0.0], [-8.74, 4.37, 0.0], [0.276, -1.513, 39.078]], "species": ["Nb", "Nb", "Nb", "Nb", "Nb", "Nb", "Se", "Se", "Se", "Se", "Se", "Nb", "Nb", "Nb", "Nb", "Nb", "Nb", "Se", "Se", "Se", "Se", "Se", "Se", "Al", "Al", "Al", "Al", "Al", "Sb", "Sb", "Sb", "Sb", "Sb", "Al", "Al", "Al", "Al", "Al", "Sb", "Sb", "Sb", "Sb", "Sb", "Al", "Al", "Al", "Al", "Al", "Sb", "Sb", "Sb", "Sb", "Sb", "Al", "Al", "Al", "Al", "Al", "Sb", "Sb", "Sb", "Sb", "Sb", "Al", "Al", "Al", "Al", "Al", "Sb", "Sb", "Sb", "Sb", "Sb", "Al", "Al", "Al", "Al", "Al", "Sb", "Sb", "Sb", "Sb", "Sb", "Al", "Al", "Al", "Al", "Al", "Sb", "Sb", "Sb", "Sb", "Sb", "Al", "Al", "Al", "Al", "Al", "Sb", "Sb", "Sb", "Sb", "Sb", "Al", "Al", "Al", "Al", "Al", "Se", "Se", "Se", "Nb", "Nb", "Se", "Nb", "Nb", "Nb", "Se", "Nb", "Se", "Nb", "Se", "Se", "Nb", "Nb", "Se", "Nb", "Nb", "Nb", "Se", "Se", "Se", "Nb", "Nb", "Nb", "Nb", "Nb", "Nb", "Nb", "Nb", "Nb", "Nb", "Nb", "Nb", "Se", "Se", "Se"], "cartesian_positions_angstrom": [[3.443, 9.212, -16.904], [-6.74, 3.429, -16.848], [-3.819, 1.984, -16.841], [0.93, 7.766, -16.8], [-1.966, 9.267, -16.789], [-4.891, 10.681, -16.77], [-4.325, 8.133, -16.693], [1.448, 5.202, -16.661], [-1.434, 6.672, -16.659], [-3.059, 3.473, -14.686], [-6.105, 4.895, -14.593], [1.956, 9.742, -14.535], [2.299, 6.689, -14.5], [-0.543, 8.294, -14.48], [-4.076, 12.694, -14.425], [-1.035, 11.178, -14.374], [-3.615, 9.678, -14.325], [-5.975, 8.406, -13.817], [-2.856, 7.269, -13.584], [-0.237, 1.868, -13.016], [0.186, 6.192, -12.829], [0.251, 9.884, -12.472], [-4.72, 11.253, -12.409], [-6.752, 6.926, -11.956], [-2.236, 10.801, -11.886], [-1.869, 6.703, -11.52], [-2.026, 1.979, -11.372], [1.929, 6.537, -11.184], [-6.487, 4.468, -10.428], [-2.2, 4.379, -10.169], [-2.171, 8.842, -9.977], [2.117, 4.268, -9.903], [2.202, 8.704, -9.706], [-4.434, 4.408, -8.668], [-8.516, 4.354, -8.563], [-4.367, 8.697, -8.456], [-0.104, 4.332, -8.454], [-0.068, 8.815, -8.337], [-4.382, 2.314, -6.949], [-4.368, 6.5, -6.974], [-4.338, 10.926, -6.975], [0.004, 2.137, -6.955], [-0.021, 6.543, -6.939], [2.185, 6.555, -5.408], [-2.185, 2.185, -5.408], [-2.185, 6.555, -5.408], [-2.185, 10.925, -5.408], [-6.555, 6.555, -5.408], [2.185, 8.74, -3.863], [-2.185, 4.37, -3.863], [-2.185, 8.74, -3.863], [-6.555, 4.37, -3.863], [2.185, 4.37, -3.863], [-4.37, 8.74, -2.318], [0.0, 0.0, -2.318], [0.0, 4.37, -2.318], [0.0, 8.74, -2.318], [-4.37, 4.37, -2.318], [-4.37, 10.925, -0.772], [0.0, 2.185, -0.772], [0.0, 6.555, -0.772], [-4.37, 2.185, -0.772], [-4.37, 6.555, -0.772], [-2.185, 6.555, 0.772], [-2.185, 10.925, 0.772], [-6.555, 6.555, 0.772], [2.185, 6.555, 0.772], [-2.185, 2.185, 0.772], [-2.185, 8.74, 2.318], [-6.555, 4.37, 2.318], [2.185, 4.37, 2.318], [2.185, 8.74, 2.318], [-2.185, 4.37, 2.318], [0.0, 4.37, 3.863], [0.0, 8.74, 3.863], [-4.37, 4.37, 3.863], [-4.37, 8.74, 3.863], [-4.37, 13.11, 3.863], [0.0, 6.555, 5.408], [-4.37, 2.185, 5.408], [-4.37, 6.555, 5.408], [-4.37, 10.925, 5.408], [0.0, 2.185, 5.408], [-6.554, 6.568, 6.958], [2.19, 6.594, 6.934], [-2.18, 2.183, 6.966], [-2.199, 6.53, 6.964], [-2.187, 10.893, 6.933], [-6.507, 4.339, 8.456], [-2.251, 8.723, 8.493], [2.155, 4.427, 8.478], [2.22, 8.741, 8.52], [-2.176, 4.353, 8.563], [-0.032, 8.7, 9.97], [-8.65, 4.436, 10.021], [-4.449, 8.748, 10.058], [0.028, 4.424, 10.087], [-4.386, 4.296, 10.081], [0.234, 2.243, 11.554], [-4.425, 6.514, 11.541], [-0.066, 10.788, 11.599], [-4.399, 10.984, 11.617], [-0.043, 6.642, 11.676], [-2.044, 1.527, 12.701], [2.182, 7.548, 12.916], [-2.341, 7.309, 12.935], [-2.301, 10.019, 12.973], [-6.368, 6.21, 13.384], [-5.414, 4.152, 14.529], [-2.338, 2.707, 14.78], [0.485, 1.105, 14.851], [-0.335, 10.437, 14.998], [0.076, 7.336, 14.985], [-5.13, 7.825, 15.108], [-3.272, 11.772, 15.141], [2.506, 8.902, 15.162], [-5.697, 10.328, 15.163], [-2.264, 6.139, 15.161], [-2.692, 8.756, 15.262], [0.73, 4.878, 15.236], [0.389, 8.564, 17.421], [-4.392, 2.441, 17.516], [-7.315, 3.877, 17.576], [3.415, 7.095, 17.587], [-2.41, 10.069, 17.583], [-1.52, 0.915, 17.625], [-1.992, 7.077, 17.685], [0.93, 5.666, 17.718], [-4.896, 8.554, 17.737], [-4.368, 6.018, 18.325], [1.462, 3.109, 18.317], [-1.449, 4.549, 18.314], [-5.489, 3.852, 19.448], [0.348, 0.95, 19.461], [-2.595, 2.392, 19.457], [-0.78, 9.611, 19.835], [-3.692, 11.074, 19.878], [2.096, 8.141, 19.847], [-3.296, 8.177, 20.063], [2.514, 5.241, 20.072], [-0.406, 6.718, 20.053], [-2.927, 5.252, 20.404], [-5.849, 6.724, 20.417], [-0.028, 3.803, 20.406], [-4.094, 3.03, 21.487], [-7.015, 4.49, 21.511], [-1.154, 1.542, 21.495]]}, "structure_relaxed_in_r2scan": {"lattice_angstrom": [[4.37, 8.74, 0.0], [-8.74, 4.37, 0.0], [0.279, -1.541, 39.067]], "species": ["Nb", "Nb", "Nb", "Nb", "Nb", "Nb", "Se", "Se", "Se", "Se", "Se", "Nb", "Nb", "Nb", "Nb", "Nb", "Nb", "Se", "Se", "Se", "Se", "Se", "Se", "Al", "Al", "Al", "Al", "Al", "Sb", "Sb", "Sb", "Sb", "Sb", "Al", "Al", "Al", "Al", "Al", "Sb", "Sb", "Sb", "Sb", "Sb", "Al", "Al", "Al", "Al", "Al", "Sb", "Sb", "Sb", "Sb", "Sb", "Al", "Al", "Al", "Al", "Al", "Sb", "Sb", "Sb", "Sb", "Sb", "Al", "Al", "Al", "Al", "Al", "Sb", "Sb", "Sb", "Sb", "Sb", "Al", "Al", "Al", "Al", "Al", "Sb", "Sb", "Sb", "Sb", "Sb", "Al", "Al", "Al", "Al", "Al", "Sb", "Sb", "Sb", "Sb", "Sb", "Al", "Al", "Al", "Al", "Al", "Sb", "Sb", "Sb", "Sb", "Sb", "Al", "Al", "Al", "Al", "Al", "Se", "Se", "Se", "Nb", "Nb", "Se", "Nb", "Nb", "Nb", "Se", "Nb", "Se", "Nb", "Se", "Se", "Nb", "Nb", "Se", "Nb", "Nb", "Nb", "Se", "Se", "Se", "Nb", "Nb", "Nb", "Nb", "Nb", "Nb", "Nb", "Nb", "Nb", "Nb", "Nb", "Nb", "Se", "Se", "Se"], "cartesian_positions_angstrom": [[3.423, 9.178, -16.898], [-6.767, 3.389, -16.816], [-3.817, 1.957, -16.804], [0.911, 7.717, -16.777], [-1.984, 9.232, -16.771], [-4.898, 10.626, -16.747], [-4.338, 8.089, -16.652], [1.445, 5.165, -16.65], [-1.45, 6.656, -16.632], [-3.043, 3.456, -14.65], [-6.115, 4.888, -14.567], [2.015, 9.705, -14.512], [2.286, 6.751, -14.5], [-0.564, 8.294, -14.496], [-4.117, 12.692, -14.362], [-1.031, 11.185, -14.318], [-3.638, 9.641, -14.363], [-6.005, 8.383, -13.829], [-2.883, 7.244, -13.567], [-0.185, 1.891, -12.977], [0.172, 6.148, -12.818], [0.191, 9.798, -12.453], [-4.656, 11.17, -12.37], [-6.71, 6.916, -11.967], [-2.224, 10.843, -11.816], [-1.862, 6.715, -11.522], [-2.068, 2.017, -11.484], [1.937, 6.542, -11.225], [-6.467, 4.497, -10.387], [-2.2, 4.377, -10.182], [-2.171, 8.841, -9.966], [2.126, 4.278, -9.914], [2.209, 8.742, -9.781], [-4.411, 4.409, -8.643], [-8.535, 4.369, -8.568], [-4.369, 8.712, -8.452], [-0.095, 4.336, -8.472], [-0.038, 8.812, -8.363], [-4.378, 2.296, -6.945], [-4.367, 6.515, -6.964], [-4.341, 10.94, -6.972], [0.002, 2.147, -6.954], [-0.02, 6.546, -6.945], [2.185, 6.555, -5.408], [-2.185, 2.185, -5.408], [-2.185, 6.555, -5.408], [-2.185, 10.925, -5.408], [-6.555, 6.555, -5.408], [2.185, 8.74, -3.863], [-2.185, 4.37, -3.863], [-2.185, 8.74, -3.863], [-6.555, 4.37, -3.863], [2.185, 4.37, -3.863], [-4.37, 8.74, -2.318], [0.0, 0.0, -2.318], [0.0, 4.37, -2.318], [0.0, 8.74, -2.318], [-4.37, 4.37, -2.318], [-4.37, 10.925, -0.772], [0.0, 2.185, -0.772], [0.0, 6.555, -0.772], [-4.37, 2.185, -0.772], [-4.37, 6.555, -0.772], [-2.185, 6.555, 0.772], [-2.185, 10.925, 0.772], [-6.555, 6.555, 0.772], [2.185, 6.555, 0.772], [-2.185, 2.185, 0.772], [-2.185, 8.74, 2.318], [-6.555, 4.37, 2.318], [2.185, 4.37, 2.318], [2.185, 8.74, 2.318], [-2.185, 4.37, 2.318], [0.0, 4.37, 3.863], [0.0, 8.74, 3.863], [-4.37, 4.37, 3.863], [-4.37, 8.74, 3.863], [-4.37, 13.11, 3.863], [0.0, 6.555, 5.408], [-4.37, 2.185, 5.408], [-4.37, 6.555, 5.408], [-4.37, 10.925, 5.408], [0.0, 2.185, 5.408], [-6.553, 6.571, 6.956], [2.19, 6.586, 6.932], [-2.182, 2.199, 6.967], [-2.199, 6.531, 6.961], [-2.184, 10.9, 6.933], [-6.478, 4.348, 8.443], [-2.256, 8.722, 8.475], [2.138, 4.424, 8.473], [2.207, 8.747, 8.49], [-2.184, 4.367, 8.559], [-0.04, 8.686, 9.947], [-8.642, 4.423, 9.961], [-4.457, 8.748, 10.038], [0.014, 4.433, 10.1], [-4.377, 4.33, 10.107], [0.232, 2.212, 11.509], [-4.442, 6.558, 11.579], [-0.06, 10.783, 11.558], [-4.414, 10.995, 11.56], [-0.037, 6.657, 11.684], [-2.054, 1.55, 12.692], [2.193, 7.555, 12.944], [-2.32, 7.367, 12.959], [-2.323, 10.114, 12.97], [-6.453, 6.193, 13.365], [-5.426, 4.126, 14.297], [-2.343, 2.734, 14.748], [0.572, 1.27, 15.028], [-0.327, 10.405, 15.009], [0.11, 7.456, 15.114], [-5.196, 7.862, 15.144], [-3.273, 11.834, 15.142], [2.574, 8.941, 15.152], [-5.696, 10.405, 15.232], [-2.267, 6.271, 15.182], [-2.77, 8.876, 15.289], [0.676, 4.936, 15.266], [0.434, 8.573, 17.501], [-4.386, 2.429, 17.496], [-7.308, 3.837, 17.577], [3.411, 7.075, 17.588], [-2.41, 10.034, 17.615], [-1.512, 0.887, 17.632], [-1.97, 7.07, 17.781], [0.943, 5.638, 17.777], [-4.86, 8.52, 17.808], [-4.362, 5.98, 18.362], [1.47, 3.08, 18.353], [-1.452, 4.533, 18.341], [-5.478, 3.819, 19.491], [0.356, 0.91, 19.486], [-2.586, 2.367, 19.489], [-0.771, 9.574, 19.881], [-3.688, 11.002, 19.888], [2.107, 8.101, 19.868], [-3.303, 8.115, 20.084], [2.524, 5.19, 20.09], [-0.394, 6.679, 20.08], [-2.936, 5.168, 20.422], [-5.874, 6.622, 20.421], [-0.038, 3.726, 20.408], [-4.106, 2.952, 21.508], [-7.04, 4.413, 21.534], [-1.162, 1.476, 21.513]]}}, {"contact_face": "(100)", "contact_strains_percent": [-4.6, -6.4], "area_angstrom2": 114.6, "formula": "Al54Nb49Sb48Se34", "electron_barrier_eV": 0.95, "hole_barrier_eV": 0.62, "interface_energy_J_per_m2": 0.4, "k_mesh": [4, 2, 1], "largest_force_eV_per_angstrom": 0.097, "relaxation_settled": true, "thickest_mixed_layer_angstrom": 0.1, "contact_atoms": 83, "contact_atoms_over_3.6_angstrom_from_the_semiconductors": 54, "structure_from_the_learned_potential": {"lattice_angstrom": [[8.74, 0.0, 0.0], [0.0, 13.11, 0.0], [0.732, -3.503, 39.771]], "species": ["Se", "Se", "Se", "Se", "Se", "Se", "Nb", "Se", "Nb", "Nb", "Nb", "Nb", "Nb", "Nb", "Nb", "Se", "Se", "Se", "Se", "Se", "Al", "Al", "Nb", "Al", "Al", "Al", "Al", "Sb", "Sb", "Sb", "Sb", "Sb", "Sb", "Al", "Al", "Al", "Al", "Al", "Al", "Sb", "Sb", "Sb", "Sb", "Sb", "Sb", "Al", "Al", "Al", "Al", "Al", "Al", "Sb", "Sb", "Sb", "Sb", "Sb", "Sb", "Al", "Al", "Al", "Al", "Al", "Al", "Sb", "Sb", "Sb", "Sb", "Sb", "Sb", "Al", "Al", "Al", "Al", "Al", "Al", "Sb", "Sb", "Sb", "Sb", "Sb", "Sb", "Al", "Al", "Al", "Al", "Al", "Al", "Sb", "Sb", "Sb", "Sb", "Sb", "Sb", "Al", "Al", "Al", "Al", "Al", "Al", "Sb", "Sb", "Sb", "Sb", "Sb", "Sb", "Al", "Al", "Al", "Al", "Al", "Al", "Sb", "Sb", "Sb", "Sb", "Sb", "Sb", "Al", "Al", "Al", "Al", "Al", "Al", "Se", "Se", "Se", "Se", "Se", "Se", "Nb", "Nb", "Nb", "Nb", "Nb", "Nb", "Nb", "Nb", "Se", "Se", "Se", "Se", "Se", "Se", "Se", "Se", "Nb", "Nb", "Nb", "Nb", "Nb", "Nb", "Nb", "Nb", "Se", "Se", "Se", "Se", "Nb", "Nb", "Nb", "Nb", "Nb", "Nb", "Nb", "Nb", "Nb", "Nb", "Nb", "Nb", "Nb", "Nb", "Nb", "Nb", "Se", "Se", "Se", "Se", "Nb", "Nb", "Nb", "Nb", "Nb", "Nb", "Nb", "Nb"], "cartesian_positions_angstrom": [[4.042, 2.183, -16.373], [4.072, 12.01, -16.287], [4.078, 5.47, -16.285], [4.108, 8.741, -16.202], [1.285, 12.233, -14.205], [1.293, 5.243, -14.2], [5.608, 2.181, -14.236], [1.336, 8.739, -14.125], [5.695, 12.057, -14.108], [5.708, 5.416, -14.101], [7.986, 3.733, -14.053], [7.972, 0.622, -14.031], [5.846, 8.739, -13.936], [8.192, 10.458, -13.907], [8.195, 7.016, -13.9], [4.038, 0.622, -13.034], [4.072, 3.743, -12.994], [4.28, 7.029, -12.591], [4.285, 10.45, -12.582], [0.481, 2.184, -12.381], [1.767, 10.969, -11.85], [1.773, 6.498, -11.847], [8.604, 8.737, -11.754], [6.709, 10.938, -11.683], [6.691, 6.559, -11.677], [6.77, 2.2, -11.693], [2.728, 2.179, -11.482], [2.125, 8.737, -10.058], [6.593, 13.122, -10.082], [6.592, 4.376, -10.073], [2.199, 13.017, -10.06], [2.197, 4.455, -10.055], [6.494, 8.752, -9.916], [4.395, 13.086, -8.558], [4.393, 4.399, -8.553], [0.016, 13.127, -8.528], [0.015, 4.356, -8.522], [4.271, 8.746, -8.447], [8.736, 8.74, -8.412], [4.362, 2.186, -7.003], [4.373, 6.544, -6.958], [4.373, 10.945, -6.957], [0.005, 2.185, -6.956], [0.001, 6.521, -6.945], [0.0, 10.962, -6.948], [6.555, 10.925, -5.408], [6.555, 2.185, -5.408], [6.555, 6.555, -5.408], [2.185, 10.925, -5.408], [2.185, 2.185, -5.408], [2.185, 6.555, -5.408], [6.555, 0.0, -3.863], [6.555, 4.37, -3.863], [6.555, 8.74, -3.863], [2.185, 0.0, -3.863], [2.185, 4.37, -3.863], [2.185, 8.74, -3.863], [0.0, 8.74, -2.318], [0.0, 13.11, -2.318], [0.0, 4.37, -2.318], [4.37, 8.74, -2.318], [4.37, 13.11, -2.318], [4.37, 4.37, -2.318], [0.0, 10.925, -0.772], [0.0, 2.185, -0.772], [0.0, 6.555, -0.772], [4.37, 10.925, -0.772], [4.37, 2.185, -0.772], [4.37, 6.555, -0.772], [2.185, 6.555, 0.772], [2.185, 10.925, 0.772], [2.185, 2.185, 0.772], [6.555, 6.555, 0.772], [6.555, 10.925, 0.772], [6.555, 2.185, 0.772], [2.185, 8.74, 2.318], [2.185, 0.0, 2.318], [2.185, 4.37, 2.318], [6.555, 8.74, 2.318], [6.555, 0.0, 2.318], [6.555, 4.37, 2.318], [4.37, 4.37, 3.863], [4.37, 8.74, 3.863], [4.37, 13.11, 3.863], [0.0, 4.37, 3.863], [0.0, 8.74, 3.863], [0.0, 13.11, 3.863], [4.37, 6.555, 5.408], [4.37, 10.925, 5.408], [4.37, 2.185, 5.408], [0.0, 6.555, 5.408], [0.0, 10.925, 5.408], [0.0, 2.185, 5.408], [6.539, 2.159, 6.966], [6.54, 6.589, 6.929], [6.539, 10.972, 6.96], [2.197, 2.169, 6.994], [2.199, 6.577, 6.934], [2.2, 10.868, 6.936], [6.501, 8.772, 8.454], [6.484, 4.393, 8.441], [2.261, 8.723, 8.517], [2.223, 4.421, 8.493], [2.248, 13.018, 8.509], [6.51, 13.115, 8.598], [8.728, 8.736, 9.888], [8.693, 4.454, 9.888], [0.05, 12.979, 10.002], [4.384, 4.471, 10.106], [4.416, 8.736, 10.154], [4.326, 12.985, 10.227], [0.11, 2.208, 11.269], [8.59, 6.614, 11.456], [8.661, 10.782, 11.56], [4.192, 2.231, 11.592], [4.502, 6.599, 11.783], [4.499, 10.802, 11.886], [6.594, 2.045, 12.603], [2.054, 6.749, 12.877], [2.082, 10.538, 13.053], [1.984, 2.889, 13.065], [6.771, 7.172, 13.414], [6.801, 10.06, 13.465], [7.308, 0.127, 13.904], [7.285, 3.91, 13.944], [1.93, 4.979, 14.488], [1.83, 8.526, 14.536], [1.825, 11.778, 15.062], [1.874, 1.887, 15.177], [6.52, 1.996, 15.753], [6.492, 8.516, 15.786], [6.461, 11.778, 15.851], [6.47, 5.308, 15.88], [0.008, 6.89, 15.968], [0.035, 10.126, 15.993], [0.127, 3.622, 16.054], [0.089, 0.293, 16.057], [4.585, 6.909, 16.266], [4.628, 0.36, 16.26], [4.602, 10.142, 16.272], [4.638, 3.606, 16.296], [1.735, 6.869, 18.203], [1.71, 10.142, 18.228], [1.712, 3.608, 18.266], [1.681, 0.321, 18.283], [8.434, 11.762, 18.353], [8.433, 1.974, 18.361], [8.466, 5.262, 18.345], [8.464, 8.494, 18.295], [6.204, 10.134, 18.402], [6.204, 0.32, 18.381], [6.224, 3.614, 18.407], [6.216, 6.875, 18.41], [4.442, 11.787, 19.283], [4.456, 1.978, 19.305], [4.469, 5.239, 19.328], [4.447, 8.49, 19.3], [2.122, 11.781, 20.322], [2.132, 1.968, 20.344], [2.139, 5.243, 20.336], [2.128, 8.498, 20.319], [8.685, 10.135, 20.69], [8.685, 0.327, 20.704], [8.695, 3.609, 20.74], [8.693, 6.87, 20.725], [6.581, 11.787, 20.967], [6.593, 1.981, 21.002], [6.609, 5.239, 21.04], [6.596, 8.49, 20.983], [4.395, 10.134, 21.363], [4.396, 0.331, 21.363], [4.415, 3.612, 21.421], [4.412, 6.862, 21.421], [2.076, 10.16, 22.41], [2.078, 0.294, 22.418], [2.093, 3.604, 22.441], [2.087, 6.871, 22.434], [0.27, 11.785, 23.314], [0.327, 1.947, 23.322], [0.357, 5.235, 23.43], [0.321, 8.521, 23.322], [6.792, 10.137, 23.258], [6.793, 0.331, 23.263], [6.828, 3.608, 23.405], [6.826, 6.865, 23.396]]}, "structure_relaxed_in_r2scan": {"lattice_angstrom": [[8.74, 0.0, 0.0], [0.0, 13.11, 0.0], [0.747, -3.457, 39.833]], "species": ["Se", "Se", "Se", "Se", "Se", "Se", "Nb", "Se", "Nb", "Nb", "Nb", "Nb", "Nb", "Nb", "Nb", "Se", "Se", "Se", "Se", "Se", "Al", "Al", "Nb", "Al", "Al", "Al", "Al", "Sb", "Sb", "Sb", "Sb", "Sb", "Sb", "Al", "Al", "Al", "Al", "Al", "Al", "Sb", "Sb", "Sb", "Sb", "Sb", "Sb", "Al", "Al", "Al", "Al", "Al", "Al", "Sb", "Sb", "Sb", "Sb", "Sb", "Sb", "Al", "Al", "Al", "Al", "Al", "Al", "Sb", "Sb", "Sb", "Sb", "Sb", "Sb", "Al", "Al", "Al", "Al", "Al", "Al", "Sb", "Sb", "Sb", "Sb", "Sb", "Sb", "Al", "Al", "Al", "Al", "Al", "Al", "Sb", "Sb", "Sb", "Sb", "Sb", "Sb", "Al", "Al", "Al", "Al", "Al", "Al", "Sb", "Sb", "Sb", "Sb", "Sb", "Sb", "Al", "Al", "Al", "Al", "Al", "Al", "Sb", "Sb", "Sb", "Sb", "Sb", "Sb", "Al", "Al", "Al", "Al", "Al", "Al", "Se", "Se", "Se", "Se", "Se", "Se", "Nb", "Nb", "Nb", "Nb", "Nb", "Nb", "Nb", "Nb", "Se", "Se", "Se", "Se", "Se", "Se", "Se", "Se", "Nb", "Nb", "Nb", "Nb", "Nb", "Nb", "Nb", "Nb", "Se", "Se", "Se", "Se", "Nb", "Nb", "Nb", "Nb", "Nb", "Nb", "Nb", "Nb", "Nb", "Nb", "Nb", "Nb", "Nb", "Nb", "Nb", "Nb", "Se", "Se", "Se", "Se", "Nb", "Nb", "Nb", "Nb", "Nb", "Nb", "Nb", "Nb"], "cartesian_positions_angstrom": [[4.075, 2.154, -16.453], [4.091, 11.975, -16.388], [4.101, 5.431, -16.356], [4.114, 8.703, -16.299], [1.197, 12.211, -14.285], [1.307, 5.207, -14.241], [5.703, 2.158, -14.302], [1.304, 8.724, -14.203], [5.66, 12.059, -14.154], [5.776, 5.379, -14.143], [8.032, 3.654, -14.039], [7.915, 0.63, -13.922], [5.822, 8.71, -14.05], [8.112, 10.43, -13.872], [8.162, 6.971, -13.864], [3.871, 0.608, -13.281], [4.424, 3.606, -12.597], [4.299, 6.972, -12.601], [4.275, 10.445, -12.592], [0.483, 2.177, -12.3], [1.734, 10.929, -11.872], [1.72, 6.467, -11.834], [8.574, 8.722, -11.799], [6.617, 10.941, -11.669], [6.627, 6.555, -11.651], [6.643, 2.381, -11.669], [2.756, 2.075, -11.532], [2.14, 8.708, -10.08], [6.53, 13.191, -10.13], [6.646, 4.447, -9.955], [2.199, 12.981, -10.074], [2.213, 4.397, -10.075], [6.543, 8.772, -9.889], [4.375, 13.079, -8.539], [4.385, 4.406, -8.532], [-0.01, 13.156, -8.571], [0.092, 4.375, -8.47], [4.28, 8.74, -8.456], [8.79, 8.759, -8.41], [4.356, 2.184, -6.987], [4.369, 6.551, -6.946], [4.373, 10.933, -6.952], [0.007, 2.182, -6.949], [0.008, 6.55, -6.926], [-0.005, 10.99, -6.96], [6.555, 10.925, -5.408], [6.555, 2.185, -5.408], [6.555, 6.555, -5.408], [2.185, 10.925, -5.408], [2.185, 2.185, -5.408], [2.185, 6.555, -5.408], [6.555, 0.0, -3.863], [6.555, 4.37, -3.863], [6.555, 8.74, -3.863], [2.185, 0.0, -3.863], [2.185, 4.37, -3.863], [2.185, 8.74, -3.863], [0.0, 8.74, -2.318], [0.0, 13.11, -2.318], [0.0, 4.37, -2.318], [4.37, 8.74, -2.318], [4.37, 13.11, -2.318], [4.37, 4.37, -2.318], [0.0, 10.925, -0.772], [0.0, 2.185, -0.772], [0.0, 6.555, -0.772], [4.37, 10.925, -0.772], [4.37, 2.185, -0.772], [4.37, 6.555, -0.772], [2.185, 6.555, 0.772], [2.185, 10.925, 0.772], [2.185, 2.185, 0.772], [6.555, 6.555, 0.772], [6.555, 10.925, 0.772], [6.555, 2.185, 0.772], [2.185, 8.74, 2.318], [2.185, 0.0, 2.318], [2.185, 4.37, 2.318], [6.555, 8.74, 2.318], [6.555, 0.0, 2.318], [6.555, 4.37, 2.318], [4.37, 4.37, 3.863], [4.37, 8.74, 3.863], [4.37, 13.11, 3.863], [0.0, 4.37, 3.863], [0.0, 8.74, 3.863], [0.0, 13.11, 3.863], [4.37, 6.555, 5.408], [4.37, 10.925, 5.408], [4.37, 2.185, 5.408], [0.0, 6.555, 5.408], [0.0, 10.925, 5.408], [0.0, 2.185, 5.408], [6.541, 2.156, 6.971], [6.539, 6.578, 6.932], [6.54, 10.948, 6.959], [2.198, 2.169, 6.988], [2.204, 6.571, 6.935], [2.204, 10.881, 6.937], [6.511, 8.757, 8.464], [6.493, 4.386, 8.447], [2.269, 8.725, 8.504], [2.238, 4.413, 8.487], [2.249, 13.026, 8.505], [6.511, 13.097, 8.585], [8.746, 8.724, 9.889], [8.712, 4.445, 9.882], [0.051, 12.966, 9.996], [4.393, 4.449, 10.113], [4.418, 8.744, 10.153], [4.332, 12.988, 10.221], [0.133, 2.198, 11.264], [8.63, 6.601, 11.452], [8.68, 10.772, 11.555], [4.198, 2.216, 11.621], [4.502, 6.595, 11.772], [4.47, 10.811, 11.895], [6.624, 2.076, 12.61], [2.066, 6.73, 12.918], [2.054, 10.516, 13.118], [1.975, 2.856, 13.107], [6.775, 7.188, 13.34], [6.784, 10.037, 13.379], [7.365, 0.134, 13.857], [7.375, 3.948, 13.904], [2.034, 4.923, 14.446], [1.857, 8.501, 14.53], [1.826, 11.77, 15.104], [1.876, 1.878, 15.222], [6.536, 2.009, 15.673], [6.464, 8.525, 15.736], [6.449, 11.78, 15.749], [6.453, 5.334, 15.8], [-0.051, 6.92, 16.047], [-0.026, 10.182, 16.057], [0.096, 3.598, 16.092], [0.055, 0.315, 16.095], [4.572, 6.922, 16.333], [4.646, 0.374, 16.299], [4.595, 10.148, 16.314], [4.654, 3.616, 16.337], [1.694, 6.881, 18.268], [1.667, 10.149, 18.293], [1.674, 3.618, 18.306], [1.652, 0.327, 18.31], [8.396, 11.781, 18.322], [8.406, 1.978, 18.348], [8.422, 5.269, 18.31], [8.415, 8.506, 18.28], [6.194, 10.15, 18.422], [6.189, 0.333, 18.408], [6.211, 3.63, 18.44], [6.211, 6.883, 18.449], [4.413, 11.799, 19.277], [4.432, 1.991, 19.302], [4.434, 5.251, 19.336], [4.422, 8.508, 19.31], [2.099, 11.796, 20.366], [2.112, 1.982, 20.382], [2.109, 5.25, 20.41], [2.1, 8.51, 20.384], [8.666, 10.146, 20.701], [8.667, 0.333, 20.708], [8.677, 3.616, 20.756], [8.676, 6.875, 20.744], [6.584, 11.798, 20.985], [6.599, 1.989, 21.037], [6.613, 5.248, 21.08], [6.595, 8.503, 21.03], [4.4, 10.158, 21.338], [4.405, 0.342, 21.336], [4.415, 3.612, 21.394], [4.409, 6.881, 21.39], [2.09, 10.185, 22.46], [2.093, 0.309, 22.456], [2.107, 3.608, 22.495], [2.1, 6.883, 22.495], [0.271, 11.794, 23.322], [0.338, 1.958, 23.348], [0.358, 5.25, 23.456], [0.329, 8.533, 23.343], [6.832, 10.154, 23.29], [6.835, 0.339, 23.314], [6.857, 3.617, 23.453], [6.853, 6.88, 23.44]]}}], "notes_on_the_results": {"notes": ["the search could add or remove atoms at the chemical potentials given, as if from a reservoir, and the interface energy includes what that gained; had the two crystals been their only source, with pure elements left over, the same cells would give 1.25 J/m², or less if those elements reacted in turn"]}, "run_times": ["structure search with the learned potential PET-MAD, 2 runs (147 to 185 atoms): 591 to 1,052 s each on 16 vCPUs (AMD EPYC, Intel Xeon).", "r²SCAN relaxation in our DFT code (147 atoms): 348 s on 16 vCPUs (Intel Xeon).", "r²SCAN single point in our DFT code (147 atoms): 263 s on 60 vCPUs (AMD EPYC).", "r²SCAN relaxation in our DFT code (185 atoms): 209 s on 60 vCPUs (AMD EPYC).", "r²SCAN single point in our DFT code (185 atoms): 97 s on 60 vCPUs (AMD EPYC)."]}